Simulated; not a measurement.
{"formula": "V3CrMn4", "space_group": "P4/mmm", "property": "surface energy and work function", "of": {"face": "(1 1 0)", "termination": "V3CrMn4, with V3CrMn4 at 2.12 Å beneath it as cut"}, "method": {"name": "r²SCAN on a slab", "program": "dft", "known_error": "In our r²SCAN tests on four faces of Fe and Ni, work functions were 0.25 to 1.0 eV too low, and Fe's mean surface energy matched measurement; other magnets' are untested."}, "notes": ["The slab was started in the crystal's magnetic order, and no other was tried at the face.", "The surface stress is rough: in our test on one face of a metal, it went from 0.8 to 1.9 N/m with the mesh and the thickness.", "The moments are sizes, for each element's outermost atoms, however deep those lie. Each is within a sphere whose radius is about 0.4 of its atom's shortest bond, so a change in that bond at the face changes the value by that alone.", "The slab is bare and stoichiometric. A learned potential (PET-OMat) chose its cut and starting positions, from which r²SCAN relaxed it. A reconstruction may have been missed, and no other thickness was tried.", "The remaining notes are on the crystal's structure and ground state.", "r²SCAN can give a metal moments that are too large, or that the real one lacks, and can choose the wrong order.", "r²SCAN's large moments on V or Mn made several metals' volumes over 5% too large in our tests."], "structure": {"cell": {"a": 3.001, "c": 12.053}, "sites": [["V", "1a", 0, 0, 0], ["V", "2g", 0, 0, 0.2496], ["Cr", "1b", 0, 0, 0.5], ["Mn", "2h", 0.5, 0.5, 0.1239], ["Mn", "2h", 0.5, 0.5, 0.3713]], "relaxed_in": "r²SCAN", "starting_structure": "a calculated one from the Alexandria database", "slab": {"atoms": 40, "thickness_A": 10.6, "surface_cell": {"a": 4.24, "b": 12.05, "gamma": 90.0}}}, "values": {"surface_energy_J_per_m2": 2.13, "work_function_eV": 4.52, "tensile_surface_stress_averaged_over_directions_N_per_m": 0.1, "outer_atoms_move_out_from_slab_middle_A": {"V": 0.08, "Cr": -0.05, "Mn": -0.08}, "moment_within_spheres_of_topmost_atoms_μB": {"V": 2.34, "Cr": 3.44, "Mn": 3.49}, "their_moment_within_spheres_in_the_crystal_μB": {"V": 2.08, "Cr": 2.97, "Mn": {"least": 2.84, "greatest": 3.18}}}, "ground_state": {"method": "r²SCAN", "program": "dft", "energy_above_hull_meV_per_atom": 0, "magnetic_order": "ferrimagnetic"}, "notes_on_the_results": {"notes": ["The cut breaks 23.5 V–Mn (2.58 to 2.61 Å), 15.6 Mn–Mn (3.00 Å), 11.7 V–V (3.00 Å), 7.8 Cr–Mn (2.63 Å) and 3.9 Cr–Cr (3.00 Å) bonds per nm², for the two new faces together."]}, "run_times": {"this_property": ["The learned potential PET-OMat, first guess at the structure, which DFT may not use (8 atoms): 8 s on 4 vCPUs (Intel Xeon).", "The learned potential PET-OMat, screening and relaxations of candidate slabs, 3 runs (at most 96 atoms): from 26 s (1 face) to 3.5 min (15 faces) on 16 vCPUs (AMD EPYC), summing to 4.8 min.", "r²SCAN relaxation in a fixed cell, 3 runs (spin-polarised, cell with vacuum): from 25 s (8 atoms, 144 k-points, 4 steps) to 2.7 min (32 atoms, 36 k-points, 5 steps) on 16 vCPUs (Intel Xeon), summing to 4.6 min.", "r²SCAN single point, 5 runs (spin-polarised): from 24 s (8 atoms, 1,944 k-points) to 2.6 min (40 atoms, 65 k-points, cell with vacuum) on 16 vCPUs (Intel Xeon), summing to 7.2 min.", "r²SCAN single point (8 atoms, 324 k-points, spin-polarised, cell with vacuum): 88 s on 4 vCPUs (Intel Xeon).", "Together these used 4.5 vCPU-hours.", "These runs were for 3 cuts of its faces together."]}}